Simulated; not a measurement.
{"formula": "NaYbP2S6", "space_group": "P-1", "property": "a calculation that gave no result", "of": "relaxed structure and ground state", "method": {"name": "BEEF-vdW", "program": "VASP 6.6.1", "in_general": "The crystal is relaxed with density functional theory in VASP, a plane-wave PAW code, using BEEF-vdW, a nonlocal van der Waals functional that was trained on molecules, solids and surfaces, with spin. DFT starts from a learned potential's guess (PET-MAD or PET-OMat) where that lies near the starting structure, and from the starting structure too where the guess goes far. A few collinear magnetic orders are tried wherever a moment survives, and the relaxation keeps the starting symmetry unless such an order lowers it. All this is at 0 K, for perfectly ordered crystals, without zero-point energy, spin–orbit coupling or a Hubbard U. VASP gives the energies, forces and stresses, and our own optimiser moves the atoms and the cell, with the stress corrected for the finite cutoff."}, "notes": ["Its times may leave out other runs that it had begun."], "structure": {"relaxed_in": null, "starting_structure": "a measured one from the Crystallography Open Database", "before_relaxation": {"space_group": "P-1", "cell": {"a": 6.824, "b": 7.037, "c": 9.107, "alpha": 87.17, "beta": 87.62, "gamma": 88.3}, "sites": [["Na", "2i", 0.0317, 0.1023, 0.2323], ["Yb", "2i", 0.4727, 0.6186, 0.2441], ["P", "2i", 0.15, 0.536, 0.5269], ["P", "2i", 0.4341, 0.8913, 0.9355], ["S", "2i", 0.153, 0.5268, 0.7489], ["S", "2i", 0.2023, 0.7959, 0.059], ["S", "2i", 0.2029, 0.7916, 0.4293], ["S", "2i", 0.3329, 0.3335, 0.4425], ["S", "2i", 0.3536, 0.3193, 0.0595], ["S", "2i", 0.3762, 0.0191, 0.7402]]}}, "notes_on_the_results": {"notes": ["It was stopped before it finished."]}, "run_times": {"this_calculation": ["VASP, BEEF-vdW single point, 24 runs: from 2.0 min (20 atoms, 12 k-points, spin-polarised, light settings) to 2.2 h (40 atoms, 30 k-points, spin-polarised, light settings) on 32 vCPUs, summing to 20 h.", "The learned potential PET-OMat, finite-difference Hessian to precondition DFT's relaxation, 5 runs: from 12 s (40 atoms) to 15 s (20 atoms) on 4 vCPUs, summing to 67 s.", "VASP, BEEF-vdW relaxation, 4 runs (spin-polarised): from 73 min (20 atoms, 24 k-points, 6 steps) to 4.3 h (40 atoms, 24 k-points, 8 steps) on 32 vCPUs (AMD EPYC), summing to 14 h.", "VASP, BEEF-vdW single point, unfinished (80 atoms, 15 k-points, spin-polarised, light settings): 10 h on 32 vCPUs (AMD EPYC).", "VASP, BEEF-vdW relaxation, unfinished (40 atoms, 60 k-points, spin-polarised): 10 h on 32 vCPUs (AMD EPYC).", "Together these used 1722 vCPU-hours."]}}